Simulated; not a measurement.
{"formula": "BaGd2CuO5", "space_group": "Pnma", "property": "relaxed structure and ground state", "method": {"name": "B3LYP", "program": "dft", "in_general": "The crystal is relaxed with density functional theory in a plane-wave PAW code, using B3LYP, a hybrid functional that was fitted to molecules, with a fifth of exact exchange, with spin. DFT starts from a learned potential's guess (PET-MAD or PET-OMat) where that lies near the starting structure, and from the starting structure too where the guess goes far. A few collinear magnetic orders are tried wherever a moment survives, and the relaxation keeps the starting symmetry unless such an order lowers it. All this is at 0 K, for perfectly ordered crystals, without zero-point energy, spin–orbit coupling, a Hubbard U or long-range dispersion forces. Here r²SCAN relaxes each crystal first and searches its magnetic orders. B3LYP then relaxes it again on a coarser k-mesh, and its energy is corrected to the usual mesh by the change that r²SCAN shows between the two. In HSE06, where we tested it, that leaves an error of about 2 meV per atom in an insulator, and up to 20 in a metal. Where both functionals give a crystal no moments and a gap of over 0.15 eV, and r²SCAN shows that the coarser mesh displaces its structure, that is corrected in the same way."}, "structure": {"cell": {"a": 12.402, "b": 5.772, "c": 7.377}, "sites": [["Ba", "4c", 0.0943, 0.25, 0.0676], ["Gd", "4c", 0.2133, 0.25, 0.611], ["Gd", "4c", 0.4269, 0.25, 0.8932], ["Cu", "4c", 0.3391, 0.25, 0.2796], ["O", "4c", 0.403, 0.25, 0.5798], ["O", "8d", 0.0695, 0.5093, 0.6612], ["O", "8d", 0.2287, 0.0071, 0.3499]], "relaxed_in": "B3LYP", "starting_structure": "a calculated one from the Materials Project", "before_relaxation": {"space_group": "Pnma", "cell": {"a": 12.377, "b": 5.767, "c": 7.337}, "sites": [["Ba", "4c", 0.0938, 0.25, 0.0722], ["Gd", "4c", 0.2124, 0.25, 0.6149], ["Gd", "4c", 0.4259, 0.25, 0.8962], ["Cu", "4c", 0.339, 0.25, 0.2835], ["O", "4c", 0.4001, 0.25, 0.5825], ["O", "8d", 0.0673, 0.5079, 0.6662], ["O", "8d", 0.2276, 0.0059, 0.3545]]}}, "values": {"volume_Å3_per_atom": 14.67, "density_g_per_cm3": 7.49, "formation_energy_eV_per_atom": -2.894, "band_gap_eV": 3.52, "least_direct_gap_eV": 3.67, "magnetic_order": "antiferromagnetic", "net_spin_moment_μB_per_formula_unit": 0.0, "largest_atomic_spin_moment_μB": 6.88}, "notes_on_the_results": {"notes": ["Relaxed BaGd₂CuO₅: space group Pnma, 36 atoms in the primitive cell, 14.67 Å³ per atom, 7.49 g/cm³", "Neighbours: Ba has 11 O at 2.61 to 3.36 Å and 2 Cu at 3.36 and 3.41 Å. Gd1 has 7 O (3 at 2.36, 2 at 2.39 and 2 at 2.41 Å). Gd2 has 7 O at 2.33 to 2.45 Å and 1 Cu at 3.05 Å. Cu has 5 O (2 at 1.99, 2 at 2.03 and 1 at 2.35 Å) and 2 Gd at 2.90 and 3.05 Å [CuO₅ square pyramid]. O1 has 2 Gd at 2.33 and 2.36 Å, 1 Cu at 2.35 Å and 3 Ba (1 at 2.61 and 2 at 2.89 Å). O2 and O3 have 1 Cu at 1.99 to 2.03 Å, 3 Gd at 2.35 to 2.45 Å and 2 Ba at 3.01 to 3.36 Å. The shortest Gd–Gd distance is 3.37 Å, Ba–Gd 3.68 Å and Ba–Ba 3.85 Å.", "Formation energy: −2.894 eV per atom, from bcc Ba (space group Im-3m), ferromagnetic hcp Gd (space group P6_3/mmc), fcc Cu (space group Fm-3m) and O₂ molecules.", "Magnetism: antiferromagnetic, with no net moment. Cu spins are parallel out to 5.77 Å, and opposed in all of the Cu–Cu pairs at 5.90 Å and in all at 6.22 Å. Gd spins are opposed in all of the Gd1–Gd2 pairs at 3.37 Å and in none at 3.55 Å. The moments within atomic spheres, whose radii are about 0.4 of each atom's shortest bond and so grow with it, are Gd1 ±6.88, Gd2 ±6.87, Cu ±0.67, O2 ±0.08, O3 ±0.09 μB. r²SCAN searched the magnetic orders from 64 collinear starts, and its best with opposed spins was then relaxed in B3LYP, as were parallel spins. In B3LYP it lies 4.4 meV per Gd or Cu atom below them. In r²SCAN itself, the best order with opposed spins lies 8.4 meV per Gd or Cu atom below parallel spins.", "r²SCAN had relaxed the crystal to 14.13 Å³ per atom.", "Band gap (B3LYP): 3.52 eV, indirect, from the zone-boundary point k = (0.5, 0, 0) to the zone-boundary point k = (0.5, 0.5, 0.5). The least direct gap is 3.67 eV, at the zone-boundary point k = (0.5, 0, 0). On this structure r²SCAN's gap is 1.49 eV, and its least direct gap is 1.65 eV. Here k is in the reciprocal axes of the conventional cell."]}, "run_times": {"this_calculation": ["The learned potential PET-OMat, first guess at the structure, which DFT may not use (36 atoms): 17 s on 4 vCPUs (AMD EPYC).", "r²SCAN single point, 3 runs (36 atoms, spin-polarised): from 53 s (16 k-points) to 1.8 min (18 k-points) on 4 vCPUs, summing to 4.3 min.", "r²SCAN single point, 74 runs (spin-polarised): from 11 s (36 atoms, 24 k-points, light settings) to 2.4 min (36 atoms, 96 k-points) on 16 vCPUs, summing to 53 min.", "r²SCAN relaxation (36 atoms, 40 k-points, spin-polarised, 5 steps): 63 s on 16 vCPUs (Intel Xeon).", "B3LYP single point, 2 runs (36 atoms, 18 k-points, spin-polarised): 1.8 to 2.1 min each on 32 vCPUs.", "PBEsol+U single point, 4 runs (36 atoms, 6 k-points, spin-polarised): 18 to 34 s each on 4 vCPUs (Intel Xeon), summing to 1.7 min.", "PBEsol+U search for the lowest filling of the orbitals, 2 runs (36 atoms, 6 k-points, spin-polarised, light settings): 2.1 to 2.8 min each on 4 vCPUs (Intel Xeon).", "B3LYP single point, 2 runs (36 atoms, 18 k-points, spin-polarised): 5.0 to 11 min each on 32 vCPUs (AMD EPYC).", "B3LYP relaxation, 2 runs (36 atoms, 18 k-points, spin-polarised, 6 steps): 4.2 to 7.8 min each on 32 vCPUs (Intel Xeon).", "r²SCAN single point with band energies, 3 runs (36 atoms, 105 k-points, spin-polarised): from 98 s (bands at 34 k-points) to 2.7 min (bands at 63 k-points) on 16 vCPUs, summing to 6.5 min.", "B3LYP single point with band energies (36 atoms, 18 k-points, bands at 6 k-points, spin-polarised): 3.5 min on 32 vCPUs (Intel Xeon).", "Together these used 36 vCPU-hours."]}}